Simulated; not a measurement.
{"formula": "HgGa4P4Se", "space_group": "R3m", "property": "piezoelectric response", "method": {"name": "r²SCAN, from the Berry phases and stresses of strained cells, the Born charges and the vibrations at Γ, at 0 K", "program": "dft", "known_error": "In our tests of r²SCAN on three crystals like wurtzite, d₃₃ was 2 to 20% from the measured one, and a soft crystal's coefficients, or those whose electrons' and atoms' parts largely cancel, can be much further off."}, "notes": ["The coefficients are the independent ones of one domain, in Voigt's notation, with x along a and y in the plane of a and b. e is for a held strain, and d for a free crystal.", "The values leave out spin–orbit coupling.", "The remaining notes are on the crystal's structure and ground state.", "With spin–orbit coupling a gap in r²SCAN is usually too narrow, so it needn't be nearer the real one than the gap without."], "caution": "The crystal's structure or ground state is in some doubt; see the notes after the results.", "values": {"largest_longitudinal_e_C_per_m2": 0.38, "largest_longitudinal_d_pC_per_N": 4.3, "largest_shear_d_pC_per_N": 10.5, "size_of_hydrostatic_d_pC_per_N": 0.8, "largest_longitudinal_g_mV_m_per_N": 34.0, "largest_thickness_coupling_k2_percent": 0.8, "largest_shear_thickness_coupling_k2_percent": 2.8, "largest_clamped_film_e31f_C_per_m2": 0.44, "largest_harvesting_figure_GPa": 1.5, "e_C_per_m2": {"e15": 0.37, "e22": 0.11, "e31": 0.06, "e33": 0.07}, "d_pC_per_N": {"d15": 10.5, "d22": -0.2, "d31": 0.3, "d33": 0.2}, "elastic_constants_GPa": {"C11": 144, "C12": 44.0, "C13": 41.0, "C33": 176, "C44": 35.3, "C14": -12.0}}, "structure": {"cell": {"a": 3.904, "c": 49.27}, "sites": [["Hg", "3a", 0, 0, 0], ["Ga", "3a", 0, 0, 0.1919], ["Ga", "3a", 0, 0, 0.398], ["Ga", "3a", 0, 0, 0.5885], ["Ga", "3a", 0, 0, 0.795], ["P", "3a", 0, 0, 0.0494], ["P", "3a", 0, 0, 0.2399], ["P", "3a", 0, 0, 0.4461], ["P", "3a", 0, 0, 0.843], ["Se", "3a", 0, 0, 0.6374]], "relaxed_in": "r²SCAN", "starting_structure": "a calculated one, made by putting other elements into a structure from the Materials Project or the Crystallography Open Database and relaxing it with the learned potential PET-OMat"}, "ground_state": {"method": "r²SCAN", "program": "dft", "energy_above_hull_meV_per_atom": 29, "magnetic_order": "none"}, "notes_on_the_results": {"notes": ["The longitudinal e is largest in size along (x, y, z) = (0.00, 0.84, 0.54), at +0.38 C/m². Of that, +0.86 comes from the electrons with the atoms held, and −0.48 from the atoms' shifts.", "A plate's most nearly longitudinal thickness vibration has a coupling k² of up to 0.8%, with the plate's normal along (x, y, z) = (0.00, 0.82, 0.57). Along it, the static permittivity with the cell held is 14.0, and the stiffness against stretching is 148 GPa. A shear thickness vibration's k² is up to 2.8%, with the normal along (x, y, z) = (0.00, −1.00, 0.03). Its motion is along (x, y, z) = (0.00, −0.09, 1.00), with an e of 0.36 C/m² in size and a stiffness at zero field of 34.6 GPa. The static permittivity along that normal is 14.5.", "In a film that its substrate holds in the plane, the transverse coefficient e₃₁,f, which is the charge on its faces for a stretch in the plane, is up to 0.44 C/m² in size, with the film's normal along (x, y, z) = (0.00, −0.86, 0.51). With that normal, e₃₁,f is −0.44 C/m² for a stretch along (x, y, z) = (0.00, 0.51, 0.86), against 0.00 for one across that. Of the −0.44, −0.87 comes from the electrons with the atoms held, and +0.43 from the atoms' shifts. The harvesting figure e₃₁,f²/ε is up to 1.5 GPa, with the normal along (x, y, z) = (0.00, −0.85, 0.52), where the film's relative permittivity is 14.2.", "In size, the largest longitudinal d is 4.3 pC/N, along (x, y, z) = (0.00, −0.82, 0.58). The largest voltage coefficient g of a plate with electrodes on its faces, which is d over the free crystal's permittivity, both along its normal, is 34.0 mV m/N, along (x, y, z) = (0.00, −0.80, 0.60). The largest shear coefficient of any cut is 10.5 pC/N in size, with the field along any direction normal to c, and the shear in a plane that contains the field. The hydrostatic coefficient, which is the polarisation that an equal pressure on all sides gives, is 0.8 pC/N in size. For a field along the polar axis, in whichever sense gives the larger result, the least of the three principal strain coefficients is 0.2 pC/N. That is no further from zero than its error of 0.8 pC/N, so its sign isn't settled.", "The remaining notes are on the crystal's structure and ground state.", "Without spin–orbit coupling, a narrow gap in r²SCAN of a compound of Sb, Te, Hg or Tl can be too wide as well as too narrow."]}, "run_times": {"this_property": ["r²SCAN DFPT Γ-point phonons, permittivity and Born charges with their ground state (10 atoms, 128 k-points, 1,024-point k-mesh for the density and further k-points of its own for the field's response): 2.3 min on 16 vCPUs (AMD EPYC).", "r²SCAN single point with Berry-phase polarisation, 5 runs (10 atoms, 9×9×9 k-mesh): 43 to 86 s each on 16 vCPUs (AMD EPYC), summing to 5.7 min.", "Together these used 2.1 vCPU-hours."]}}